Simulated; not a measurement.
{"material": "amorphous Si₆₅Al₃₅ oxynitride with 22% N", "nominal_atomic_percent": {"Al": 13.24, "N": 13.68, "O": 48.5, "Si": 24.58}, "how_its_cells_were_made": "The learned potential PET-MAD-S 1.6 cooled 6 melts of about 100 atoms (starting temperature 3800 to 4100 K) at 85 to 90 K/ps, with its pressure corrected to DFT's, to 45% of their starting temperature, and then to 300 K in a few ps. VASP, in r²SCAN+rVV10 without spin, then relaxed each glass's atoms and volume at 0 K. Springs kept the hot anions from pairing. So fast a quench leaves more disorder than a real glass has, and the composition may really crystallise or unmix.", "cell": "Number 6 of 6. One cell's values scatter about the glass's.", "atoms_in_the_cell": {"Al": 13, "N": 13, "O": 48, "Si": 24}, "structure": {"method": "A learned potential's quench, last relaxed in r²SCAN+rVV10 by our DFT code.", "cubic_cell_side_angstrom": 10.572, "positions_angstrom": {"Al": [[7.45, 7.59, 8.08], [8.18, 7.69, 0.54], [6.49, 2.78, 1.14], [2.03, 10.45, 7.28], [2.55, 4.86, 3.1], [5.51, 1.23, 4.12], [1.11, 0.96, 9.22], [5.13, 9.68, 6.56], [1.93, 5.25, 6.19], [3.82, 2.02, 1.89], [3.71, 10.05, 10.27], [2.48, 3.24, 7.67], [6.16, 7.06, 4.81]], "N": [[9.24, 8.33, 7.97], [2.67, 3.75, 9.51], [8.03, 2.51, 10.52], [8.23, 6.28, 6.99], [8.09, 0.33, 8.74], [0.45, 2.09, 10.42], [9.68, 10.29, 3.91], [1.72, 0.3, 5.49], [6.11, 5.21, 5.58], [0.95, 3.92, 6.88], [7.74, 8.26, 4.61], [2.26, 3.2, 1.69], [6.84, 6.5, 0.75]], "O": [[9.21, 0.52, 1.24], [9.7, 7.02, 0.23], [2.72, 6.16, 1.92], [2.3, 10.2, 9.3], [3.61, 1.55, 3.65], [5.47, 0.64, 7.33], [0.25, 6.64, 6.12], [5.68, 1.74, 2.42], [6.19, 6.57, 8.64], [10.44, 7.54, 3.71], [2.04, 8.31, 5.36], [6.68, 4.17, 2.14], [9.92, 2.94, 2.06], [4.27, 6.83, 10.35], [7.0, 2.76, 7.87], [5.77, 6.56, 3.21], [3.45, 4.16, 6.27], [4.51, 2.9, 8.15], [4.77, 2.45, 0.33], [6.98, 0.37, 4.53], [0.71, 9.59, 1.66], [10.51, 5.97, 8.54], [6.42, 9.03, 7.64], [8.8, 10.32, 6.27], [2.16, 1.56, 7.87], [3.12, 0.47, 1.13], [2.84, 6.53, 7.08], [10.15, 1.93, 5.51], [4.11, 4.29, 3.79], [2.07, 6.02, 4.52], [1.67, 7.0, 10.18], [5.42, 2.61, 5.59], [0.23, 10.53, 7.99], [8.78, 8.63, 2.07], [0.48, 4.75, 0.24], [3.44, 9.26, 7.2], [2.8, 9.62, 3.31], [8.74, 3.89, 5.94], [4.84, 7.93, 5.72], [3.11, 8.68, 0.89], [8.31, 6.15, 2.95], [5.36, 10.25, 9.87], [1.09, 4.01, 3.78], [5.45, 4.56, 10.01], [0.96, 1.33, 3.25], [7.43, 8.64, 9.85], [4.51, 10.48, 5.06], [9.51, 2.52, 8.04]], "Si": [[4.75, 4.18, 5.24], [8.81, 7.59, 3.46], [5.74, 6.17, 10.09], [3.02, 0.22, 4.42], [9.26, 9.98, 7.78], [5.64, 2.19, 7.22], [4.31, 3.48, 9.7], [0.85, 2.88, 2.72], [10.09, 3.13, 6.61], [2.29, 9.78, 1.83], [1.0, 7.21, 4.79], [0.27, 6.19, 10.1], [0.3, 0.78, 4.67], [8.16, 2.07, 8.85], [2.93, 7.01, 0.6], [9.78, 6.85, 7.4], [8.2, 9.95, 4.82], [9.8, 9.99, 2.24], [7.62, 4.97, 6.26], [1.49, 3.48, 0.13], [3.28, 7.84, 6.34], [6.82, 5.76, 2.27], [6.73, 9.9, 9.08], [9.53, 2.07, 0.73]]}}, "density": {"method": "The volume that VASP's r²SCAN+rVV10 gave after the learned potential's quench.", "known_error": "It was 4% from the measured density (root mean square) in 45 oxide glasses and dense films.", "g_per_cm3": 2.78}, "thermal_conductivity": {"method": "Calculated by the harmonic theory of Allen and Feldman, in r²SCAN+rVV10 without spin, by our plane-wave PAW DFT code. That relaxed the cell's atoms again at its volume, to 0.003 eV/Å, and found its force constants by perturbation theory, at 500 eV and Γ. They were interpolated to 4×4×4 wavevectors, with the long-ranged forces of the Born charges. A mode's diffusivity sums its couplings to the others by the heat flux, and we gave that sum's delta function a Gaussian's standard deviation of 1.6 meV, which is four spacings of the lower half of the modes. The modes have Bose–Einstein statistics, and the structure is frozen at every temperature. Anharmonicity, the long free paths of sound waves, any electrons' heat and a film's interfaces are left out.", "known_error": "It usually reads low, and it failed its check on films. For about 55 bulk oxide glasses at room temperature, it gave a median 0.8 of the measured value, and 0.65 to 1.1 for eight in ten. About a quarter of those were measured as diffusivities, which we multiplied by our own heat capacities. For 19 oxide and nitride films the median was 0.8 too, but that range was 0.5 to 1.6, and it predicted the changes between one laboratory's films no better than assuming none. In–Zn and In–Ga–Zn oxides read 0.45 to 0.75, and no oxide of Hf or Zr could be checked. Other temperatures are nearly unchecked, and the cold values can be much lower still, as Si₃N₄'s was at 100 K.", "at_300_k_w_per_m_k": 1.26, "along_x_y_and_z_at_300_k_w_per_m_k": [1.51, 1.15, 1.13], "by_temperature_w_per_m_k": {"100 K": 0.544, "150 K": 0.817, "200 K": 1.01, "250 K": 1.16, "300 K": 1.26, "400 K": 1.4, "500 K": 1.49, "600 K": 1.54}}, "dielectric_response": {"method": "Perturbation theory in r²SCAN+rVV10 by our DFT code, on a shifted 2×2×2 mesh, with the ions' part from the harmonic modes at Γ. One soft mode can dominate that part in a cell.", "known_error": "These weren't themselves checked against measurements. In 356 oxide cells both constants were a median 2% above those of a method in VASP, whose static constant erred by about 25% against measured oxides. That one was 1.6 to 1.8 times too high for five of nine films with much La or Zr, and only 0.4 to 0.6 of the four highest measured constants, those of Nb₂O₅, SrTa₂O₆, LaLuO₃ and a bismuth borate.", "electronic_dielectric_constant": 2.81, "static_dielectric_constant": 6.38, "mean_born_charges_e": {"Al": 2.84, "N": -2.11, "O": -1.81, "Si": 3.22}}, "run_times": ["r²SCAN+rVV10 relaxation, perturbation theory with a field and Allen–Feldman sums in our DFT code (98 atoms): 353 s on 16 vCPUs (AMD EPYC)."]}